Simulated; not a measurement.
{"formula": "MgHgSn2As4", "space_group": "I-4", "property": "point defect", "of": {"defect": "Sb on Sn's site", "site": ["Sn", "2d", 0, 0.5, 0.75]}, "method": {"name": "HSE06 supercell at one k-point, with the atoms held where r²SCAN+rVV10 left them after a search in PBEsol, and corrected for its size", "program": "VASP 6.6.1, with our DFT code for the band gap and the permittivities, and pydefect 0.10.1 for the correction"}, "notes": ["Charges from +1 to −1 were calculated, in a supercell of 48 atoms whose images lie 11.3 Å apart. There, at one mean-value k-point, away from Γ, VASP relaxed 13 defect structures with PBEsol, and then, with r²SCAN+rVV10, the best at each charge that the defect held. A relaxation stops, often at its first step in the second functional, once it is predicted to gain under 4 meV more in the first or 8 meV in the second, and that gain is counted. One that runs out of steps may have up to 50 meV left. The size correction (after Kumagai and Oba) uses a static permittivity of 15.8 to 17.1 by axis, from our DFT code's perturbation theory with r²SCAN. That functional gives this crystal a direct gap of only 0.19 eV, so the permittivity is a rough one, from a coarse k-mesh that avoids the points of high symmetry. Of two sites it is on the one that is lowest at a charge of +1, by 0.02 eV in PBEsol. Its other charges were started only there, and on another site its levels may differ.", "A shallow level's depth isn't the hybrid's own, since the model takes its mass and permittivity from the study in r²SCAN.", "The remaining notes are on the crystal's structure and ground state.", "The ground state's two gaps alone don't show whether spin–orbit coupling has inverted the bands."], "caution": "Some of these results are doubtful; see the notes after them.", "values": {"host_band_gap_eV": 0.46, "stable_charges": [1, 0], "transition_levels": [{"charges": "+1/0", "above_valence_band_eV": 0.46, "below_conduction_band_eV": 0.0, "kind": "shallow donor"}]}, "structure": {"cell": {"a": 6.095, "c": 11.921}, "sites": [["Mg", "2a", 0, 0, 0], ["Hg", "2c", 0, 0.5, 0.25], ["Sn", "2b", 0, 0, 0.5], ["Sn", "2d", 0, 0.5, 0.75], ["As", "8g", 0.2467, 0.2518, 0.8766]], "relaxed_in": "r²SCAN+rVV10", "starting_structure": "a calculated one from the Open Quantum Materials Database"}, "ground_state": {"method": "r²SCAN+rVV10", "program": "our DFT code", "energy_above_hull_meV_per_atom": 13, "magnetic_order": "none"}, "notes_on_the_results": {"notes": ["VASP then ran HSE06 on two of the defect's structures and on the perfect cell, with the atoms held. Those are the states that were stable in r²SCAN or might become so, and the hybrid hasn't tested any other charge. The valence-band top is the perfect cell's highest level, moved by r²SCAN's step from its k-point to the true top, and the gap of 0.5 eV is HSE06's by our DFT code. These values leave out spin–orbit coupling, which narrows the ground state's gap by 0.09 eV.", "As the Fermi level rises through the gap, the defect's charge goes from +1 to 0. (+1/0) is shallow: no deeper state of its electron was found, and a hydrogen-like model with a calculated band mass of 0.056 free-electron masses binds it by under 0.01 eV. No negative state was found to be stable in the gap.", "Counting from the valence-band top, the study from r²SCAN+rVV10's energies, in the same gap, has (+1/0) shallow, under 0.01 eV from the conduction-band bottom by a hydrogen-like model.", "At a charge of +1, it has 4 As at 2.62 Å, where Sn had 4 As at 2.61 Å.", "With so narrow a gap in r²SCAN the bands are far from parabolic, so the band mass is rough, and so is a shallow level's depth. Only the nearest neighbours are listed, so longer bonds may be left out.", "The remaining notes are on the crystal's structure and ground state.", "In r²SCAN+rVV10, a gap as narrow as this crystal's is often half the real one, or less."], "on_the_method": {"known_error": "Twenty donors' levels were 0.13 eV from measured ones on average, but the eight deeper than 0.1 eV were 0.3 off and the worst 1.2."}}, "run_times": {"this_property": ["Our DFT code, r²SCAN single point, 2 runs (8 atoms): 10 s (4×4×4 k-mesh) and 21 s (200 k-points) on 4 vCPUs (Intel Xeon Platinum 8259CL).", "Our DFT code, r²SCAN single point with band energies, 3 runs (8 atoms, 5×5×5 k-mesh): from 15 s (bands at 3 k-points) to 30 s (bands at 97 k-points) on 4 vCPUs (Intel Xeon), summing to 62 s.", "Our DFT code, HSE06 single point (8 atoms, 75 k-points): 71 s on 16 vCPUs (AMD EPYC).", "Our DFT code, HSE06 single point with band energies (8 atoms, 75 k-points, bands at 3 k-points): 2.0 min on 16 vCPUs (AMD EPYC).", "Our DFT code, r²SCAN single point with band energies (8 atoms, 75 k-points, bands at 4 k-points): 12 s on 4 vCPUs (AMD EPYC).", "Our DFT code, r²SCAN DFPT permittivity and Born charges with their ground state (8 atoms, 4×4×4 k-mesh): 3.4 min on 16 vCPUs (AMD EPYC).", "Our DFT code, r²SCAN DFPT Γ-point phonons with their ground state (8 atoms, 4×4×4 k-mesh): 11 min on 16 vCPUs (AMD EPYC).", "pydefect, finite-size charge corrections, 14 runs: 2 to 3 s each on 4 vCPUs (AMD EPYC), summing to 35 s.", "Its runs, timed or not, include those on the perfect crystal, and the semilocal search for the defect's structures."]}}